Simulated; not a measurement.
{"material": "ZrO2 with B on 12.5% of the cation sites and compensating vacancies on 3.12% of the O sites, stress-free", "series": ["ZrO2 with 4 X on cation sites and 2 anion vacancies, in a cell of 32 formula units, stress-free: the element X changes", "Fluorite oxides with 4 B on cation sites and 2 anion vacancies, in a cell of 32 formula units, stress-free: the host changes", "ZrO2 with 2n B on cation sites and n anion vacancies, in a cell of 32 formula units, stress-free: the number n changes"], "method": "Plane-wave PAW DFT in our DFT code, with static nuclei, in a neutral periodic cell of 32 formula units, Zr28B4O62. Structures were searched with the learned potential PET-MAD, which also proposed the steps, and relaxed on r²SCAN+rVV10's forces at the k-point (¼, ¼, ¼). Values in r²SCAN, PBEsol and LDA are each relaxed again in that functional, on its own lattice, and HSE06's are single points on the r²SCAN+rVV10 structures. Energies, gaps and charges are taken on four k-points that include Γ, after a search for lower electronic states, which also tries spin in the main method, and in the others if the gap is narrow. A gap is between the last filled and the first empty level there, a defect's included. The smooth cutoff is centred at 570 eV, or 510 eV in HSE06. The cell's edges are free and its angles held. The polar phase's long axis is a, its polar and spacer layers alternate along b, and its polar axis is c. Space groups are those of the pure oxides. The starting state was tested for a plateau by relaxing its atoms further, towards 0.001 eV/Å, and then its cell if they moved, and any fall of over 0.5 meV per formula unit was kept. The reversed states and any minimum on a route weren't tested so. The cations are in one fixed quasi-random arrangement. VASP 6.6.1 repeated the r²SCAN+rVV10 points at (¼, ¼, ¼) and 600 eV. Coordinations are Hoppe's effective ones, with their weighted bond lengths. The dopants' and vacancies' sites aren't searched again in the reversed state, so it can differ in energy. Uniform reversal is a climbing elastic band on which the rows of anions along c are held in step, as is the ions' net shift along a and b. The atoms are otherwise free. A barrier is its top over the starting state. That top wasn't tested for a second unstable direction, so a lower way may lie beside it. The polarisation is half the charge that a reversal moves along c, by Berry phases. Those phases, and the images' and the reversed state's energies, are at (¼, ¼, ¼). The steepest slope is the field along c at which the band's own path would run downhill throughout. Nothing is relaxed in a field, so it only estimates the intrinsic coercive field. Real films switch by nuclei and moving walls, at lower fields. The free path holds no atoms, and its barrier depends on the cell's size. It was searched with PET-MAD, on which its way between the saddles rests. The other methods have only the saddle that is highest in the main one.", "known_errors": ["The checks against measurements give mean differences, for r²SCAN+rVV10 unless another method is named. Our marks were set beforehand. A value's is in brackets, and changes between compositions or stresses have to be within 50% of their size, with 80% going the right way.", "The polarisation by the tetragonal route, against spontaneous ones inferred from Y-doped HfO2 films: 12% off on 3 values (mark 20%). This met our marks.", "That polarisation, against √3 times the remanent one of (111) HfO2 films with Ce, Y or Zr: 2.1 times as large on 5 values (mark 20%); the changes are 46% off; 2 of 2 go the right way. This missed our marks. A remanent value counts only the part of a film that is polar and switches.", "The steepest slope of a uniform reversal's energy against its polarisation, on the route where it's least, against the coercive fields along c of (111) HfO2 films with Ce, Y or Zr: 7.7 times as large on 5 values (mark 50%). This missed our marks. Films switch by nuclei and moving walls.", "Barriers have no measured values. Other dopants weren't checked, nor the effects of vacancies or strain.", "VASP's r²SCAN+rVV10 differs by 4% on 22 barriers (of 74 meV per formula unit on average).", "In undoped crystals, on 24 barriers (of 106 meV per formula unit on average), the differences from the RPA are 5% for r²SCAN+rVV10, 7% for r²SCAN, 5% for PBEsol, 9% for LDA and 12% for HSE06.", "The free path is searched twice, the second time harder, and the lower sound one is kept. ", "Our DFT code warns that the Berry phases' mesh is coarse, but 2×2×4 k-points changed 15 polarisations by 0.3% at most.", "Another quasi-random arrangement of the dopants changed 48 uniform barriers by 11% on average, and 37 meV per formula unit at most."], "doubts": ["Some of these results are doubtful; see the notes after them."], "starting_state": {"r²SCAN+rVV10": {"a_b_c_A": [5.248, 5.117, 5.028], "volume_per_cation_site_A3": 33.75, "by_element": {"B": {"coordination": 3.0, "bond_A": 1.383, "bader_charge_e": 2.42}, "Zr": {"coordination": 6.5, "bond_A": 2.137, "bader_charge_e": 2.69}, "O": {"coordination": 2.8, "bond_A": 1.984, "bader_charge_e": -1.37}}, "mean_anion_shifts_from_fluorite_A": {"tetragonal_along_a": 0.327, "polar_along_c": 0.204, "antipolar_along_c": 0.214}}, "gap_eV": {"r²SCAN+rVV10": 4.12, "HSE06": 5.23}}, "uniform_reversal": {"by the tetragonal structure": {"motion": "The threefold oxygens go back through their fluorite sites, and the same layers end polar.", "barrier_meV_per_formula_unit": {"r²SCAN+rVV10": 63.6, "PBEsol": 64.2, "LDA": 56.2, "HSE06": 67.6, "r²SCAN+rVV10 in VASP": 61.6}, "polarisation_uC_per_cm2": {"r²SCAN+rVV10": 39.7, "PBEsol": 39.9, "LDA": 40.3}, "reversed_state's_energy_meV_per_formula_unit": {"r²SCAN+rVV10": 19.6, "PBEsol": 17.8, "LDA": 20.3}, "no_field": "In r²SCAN+rVV10, PBEsol and LDA the band takes another way, or is too irregular for one.", "r²SCAN+rVV10": {"tetragonal_minimum": "a distorted one, in which only 52% of the Hf and Zr that could have eight bonds keep them", "anions'_mean_travel_against_the_cations_A": 0.44, "effective_charge_of_an_anion_over_that_travel_e": -1.96, "images": {"charge_switched_uC_per_cm2": [0.0, 6.6, 11.9, 12.2, 22.0, 29.2, 32.3, 38.2, 43.2, 47.5, 50.2, 55.1, 60.3, 66.7, 72.9, 75.0, 79.3], "energy_meV_per_formula_unit": [0.0, 11.0, 55.6, 35.3, 33.3, 63.8, 29.8, 32.9, 36.6, 53.4, 58.1, 29.5, 24.1, 24.2, 52.4, 33.9, 19.6], "largest_force_left_eV_per_A": 0.07}}, "top": {"r²SCAN+rVV10": {"a_b_c_A": [5.219, 5.126, 5.038], "volume_per_cation_site_A3": 33.7, "by_element": {"B": {"coordination": 2.7, "bond_A": 1.354, "bader_charge_e": 2.41}, "Zr": {"coordination": 6.5, "bond_A": 2.14, "bader_charge_e": 2.69}, "O": {"coordination": 2.9, "bond_A": 1.998, "bader_charge_e": -1.37}}, "mean_anion_shifts_from_fluorite_A": {"tetragonal_along_a": 0.284, "polar_along_c": 0.041, "antipolar_along_c": 0.023}}, "gap_eV": {"r²SCAN+rVV10": 4.3, "HSE06": 5.43}}}, "with the layers changing roles": {"motion": "The spacer layers turn polar as the polar ones turn into spacers. Halfway is the Pbcn structure, or the tetragonal one where the antipolar shift vanishes.", "no_band_to_a_reversed_state": "In r²SCAN+rVV10 the reversed state relaxed to a structure nearer to the tetragonal phase. It ended 0.47 Å rms from the pure tetragonal phase, with 8 atoms over 0.7 Å from its sites, and 26% of the way to the monoclinic phase."}, "across the cation planes": {"motion": "The threefold oxygens go on through a plane of cations, by the Pbcm structure. That moves charge the opposite way to the other two routes.", "barrier_meV_per_formula_unit": {"r²SCAN+rVV10": 211.8, "PBEsol": 213.5, "LDA": 219.1, "HSE06": 237.3, "r²SCAN+rVV10 in VASP": 207.8}, "polarisation_uC_per_cm2": {"r²SCAN+rVV10": 79.4, "PBEsol": 80.0, "LDA": 83.6}, "steepest_slope_as_a_field_there_and_back_MV_per_cm": {"r²SCAN+rVV10": [42.0, 45.8]}, "reversed_state's_energy_meV_per_formula_unit": {"r²SCAN+rVV10": -4.6, "PBEsol": -3.9, "LDA": -3.3}, "no_field": "In PBEsol and LDA the band takes another way, or is too irregular for one.", "r²SCAN+rVV10": {"anions'_mean_travel_against_the_cations_A": 0.86, "effective_charge_of_an_anion_over_that_travel_e": -2.01, "images": {"charge_switched_uC_per_cm2": [0.0, 5.5, 8.7, 14.0, 19.9, 29.4, 41.8, 52.9, 64.5, 67.6, 77.6, 88.9, 97.0, 107.5, 116.6, 126.6, 135.8, 143.1, 148.9, 154.3, 158.9], "energy_meV_per_formula_unit": [0.0, 4.8, 14.4, 51.3, 98.7, 94.0, 137.5, 177.6, 210.2, 211.0, 211.8, 210.1, 186.5, 165.7, 135.5, 105.7, 84.4, 90.6, 44.4, -0.8, -4.6], "largest_force_left_eV_per_A": 0.08}}, "top": {"r²SCAN+rVV10": {"a_b_c_A": [5.31, 5.003, 5.024], "volume_per_cation_site_A3": 33.37, "by_element": {"B": {"coordination": 2.5, "bond_A": 1.324, "bader_charge_e": 2.38}, "Zr": {"coordination": 6.1, "bond_A": 2.124, "bader_charge_e": 2.67}, "O": {"coordination": 2.8, "bond_A": 1.99, "bader_charge_e": -1.36}}, "mean_anion_shifts_from_fluorite_A": {"tetragonal_along_a": 0.369, "polar_along_c": 0.626, "antipolar_along_c": 0.607}}, "gap_eV": {"r²SCAN+rVV10": 3.89, "HSE06": 5.02}}}}, "easiest_uniform_route": {"r²SCAN+rVV10": "by the tetragonal structure", "PBEsol": "by the tetragonal structure", "LDA": "by the tetragonal structure", "HSE06": "by the tetragonal structure", "r²SCAN+rVV10 in VASP": "by the tetragonal structure"}, "lowest_free_path_found": {"search": "PET-MAD relaxed 8 paths, towards 2 reversed states. The one that was kept, by its r²SCAN+rVV10 top, began as the route by the tetragonal structure, taken as a moving front. It has 7 high summits in PET-MAD, of which r²SCAN+rVV10 refined 1.", "barrier_meV_per_formula_unit": {"r²SCAN+rVV10": 55.8, "HSE06": 62.3, "r²SCAN+rVV10 in VASP": 55.0}, "r²SCAN+rVV10": {"barrier_eV_per_cell": 1.79, "barrier_over_the_lowest_uniform_one": 0.88, "rows_of_oxygen_at_the_top": {"under a fifth of the way": 0, "on their way": 8, "over four fifths of the way": 0}}, "top": {"r²SCAN+rVV10": {"a_b_c_A": [5.175, 5.137, 5.034], "volume_per_cation_site_A3": 33.46, "by_element": {"B": {"coordination": 2.7, "bond_A": 1.364, "bader_charge_e": 2.41}, "Zr": {"coordination": 6.6, "bond_A": 2.143, "bader_charge_e": 2.69}, "O": {"coordination": 2.9, "bond_A": 1.998, "bader_charge_e": -1.37}}, "mean_anion_shifts_from_fluorite_A": {"tetragonal_along_a": 0.251, "polar_along_c": 0.03, "antipolar_along_c": -0.012}}, "gap_eV": {"r²SCAN+rVV10": 4.18, "HSE06": 5.29}}}, "changes": {"from": "ZrO2, stress-free", "the barrier to uniform reversal by the tetragonal structure, in meV per formula unit": {"r²SCAN+rVV10": 21.4, "PBEsol": 22.7, "LDA": 17.2, "HSE06": 26.5, "methods_agree_on_the_sign": "yes among these, but the polar phase isn't kept in r²SCAN"}, "the barrier to uniform reversal across the cation planes, in meV per formula unit": {"r²SCAN+rVV10": 82.7, "PBEsol": 78.7, "LDA": 88.4, "HSE06": 73.5, "methods_agree_on_the_sign": "yes among these, but the polar phase isn't kept in r²SCAN"}, "the barrier on the lowest free path found, in meV per formula unit": {"r²SCAN+rVV10": 13.6, "HSE06": 21.4, "methods_agree_on_the_sign": "yes among these, but the polar phase isn't kept in r²SCAN, and there is no value in PBEsol and LDA", "note": "The two paths differ in kind, as only one has its rows in step at its top."}, "the polarisation that reverses by the tetragonal structure, in μC/cm²": {"r²SCAN+rVV10": -14.0, "PBEsol": -14.6, "LDA": -16.1, "methods_agree_on_the_sign": "yes among these, but the polar phase isn't kept in r²SCAN"}, "the polarisation that reverses across the cation planes, in μC/cm²": {"r²SCAN+rVV10": 12.9, "PBEsol": 13.8, "LDA": 17.5, "methods_agree_on_the_sign": "yes among these, but the polar phase isn't kept in r²SCAN"}}, "r²SCAN+rVV10_structure_at_the_top_by_the_tetragonal_structure": {"cell_A": [[10.438, 0.0, 0.0], [0.0, 10.253, 0.0], [0.0, 0.0, 10.076]], "fractional_positions": {"B": "0.0523 0.9155 0.9756; 0.2038 0.4095 0.2492; 0.4627 0.3928 0.5540; 0.4869 0.8380 0.7539", "Zr": "0.0063 0.0273 0.4978; 0.9737 0.2489 0.2427; 0.9906 0.2542 0.7588; 0.0139 0.5276 0.0168; 0.0260 0.5247 0.4920; 0.0001 0.7717 0.2473; 0.9989 0.7598 0.7515; 0.2412 0.0236 0.2347; 0.2397 0.0238 0.7507; 0.2584 0.2440 0.9998; 0.2485 0.2611 0.5041; 0.2333 0.5057 0.7680; 0.2754 0.7360 0.0042; 0.2488 0.7708 0.4822; 0.5041 0.9933 0.0273; 0.4836 0.0019 0.5053; 0.4976 0.2583 0.2656; 0.5094 0.2420 0.7783; 0.5115 0.5158 0.9958; 0.5087 0.7229 0.2947; 0.7399 0.0020 0.2682; 0.7644 0.0164 0.7866; 0.7341 0.2457 0.0292; 0.7389 0.2480 0.5140; 0.7684 0.5096 0.2799; 0.7767 0.5057 0.7826; 0.7447 0.7440 0.0259; 0.7684 0.7602 0.5052", "O": "0.1365 0.1666 0.1397; 0.0952 0.1673 0.3858; 0.1394 0.1374 0.6223; 0.1235 0.1543 0.8685; 0.0887 0.4181 0.1783; 0.1843 0.4162 0.3861; 0.0990 0.3876 0.6388; 0.1550 0.4007 0.9200; 0.1307 0.6728 0.1168; 0.1090 0.6642 0.3812; 0.1589 0.6410 0.6283; 0.1125 0.6380 0.8722; 0.0673 0.9208 0.1100; 0.1361 0.9085 0.3650; 0.0831 0.8946 0.6337; 0.1612 0.8882 0.8946; 0.3889 0.1370 0.1324; 0.3400 0.1286 0.3842; 0.3867 0.1494 0.6347; 0.3641 0.1074 0.8847; 0.3119 0.3699 0.1868; 0.4282 0.3577 0.4303; 0.3559 0.4124 0.6350; 0.4002 0.3596 0.9007; 0.4077 0.6442 0.1244; 0.3772 0.6486 0.4219; 0.3626 0.6066 0.8748; 0.3297 0.9023 0.1018; 0.3898 0.8876 0.3672; 0.3352 0.8955 0.6266; 0.4289 0.8544 0.8660; 0.6242 0.1181 0.1497; 0.5904 0.1274 0.3975; 0.6411 0.1110 0.6495; 0.6057 0.1260 0.9020; 0.5716 0.3609 0.1121; 0.6701 0.3515 0.3522; 0.5768 0.3682 0.6133; 0.6524 0.3715 0.8708; 0.6442 0.6111 0.1476; 0.6426 0.6264 0.4096; 0.6316 0.6216 0.8839; 0.5814 0.8672 0.1588; 0.6370 0.8824 0.4141; 0.5661 0.8357 0.6579; 0.6746 0.8981 0.9221; 0.8597 0.1273 0.1438; 0.8493 0.1302 0.3908; 0.8948 0.1161 0.6421; 0.8481 0.1675 0.8810; 0.8458 0.3804 0.1286; 0.9136 0.3895 0.3896; 0.8276 0.3618 0.6469; 0.9173 0.4113 0.8751; 0.8925 0.6271 0.1424; 0.8791 0.6392 0.3867; 0.8919 0.6187 0.6354; 0.8707 0.6532 0.8930; 0.8271 0.8573 0.1700; 0.8911 0.8845 0.4074; 0.8250 0.8557 0.6754; 0.9403 0.9023 0.9042"}}, "notes_on_the_results": {"doubts": ["The cell that is listed as the polar phase is strongly distorted, and lies 26% of the way to the tetragonal phase. The other energies count from it.", "In r²SCAN, the polar phase distorted past our own limits for counting it as that phase, or changed its variant. It ended 0.36 Å rms from the pure polar phase, with 5 atoms over 0.7 Å from its sites, and 27% of the way to the tetragonal phase.", "In r²SCAN+rVV10 the band by the tetragonal structure turns sharply at its highest image, which thus wasn't climbing when the band ended. So that barrier is only that image's height, and may be no saddle's.", "r²SCAN+rVV10 found no saddle near the free path's top, which was only relaxed across PET-MAD's path, and wasn't relaxed in other functionals.", "The free path's top lies at 2.00 eV a cell in PET-MAD and 1.79 in r²SCAN+rVV10, where an atom has moved 1.13 Å from the path. So the search is a poor guide here, and it wasn't tested that this saddle still joins the two states."]}, "run_times": ["tighter r²SCAN+rVV10 relaxations of the phases in our DFT code, 12 runs (94 atoms): 46 to 398 s each on 8 vCPUs (AMD EPYC, Intel Xeon).", "one route's r²SCAN+rVV10 relaxations and elastic bands in our DFT code, with starts and steps from PET-MAD, 4 runs (94 atoms): 275 to 5,170 s each on 8 vCPUs (AMD EPYC, Intel Xeon).", "a search for paths with PET-MAD, and its r²SCAN+rVV10 saddles in our DFT code, 2 runs (94 atoms): 1,548 to 3,974 s each on 16 vCPUs (Intel Xeon).", "r²SCAN+rVV10 single points in our DFT code, with a search for lower electronic states and Bader charges (94 atoms): 2,332 s on 16 vCPUs (Intel Xeon).", "the phases, bands and saddle relaxed again in r²SCAN, in our DFT code, with steps from PET-MAD (94 atoms): 361 s on 8 vCPUs (Intel Xeon).", "tighter r²SCAN relaxations of the phases in our DFT code (94 atoms): 89 s on 8 vCPUs (AMD EPYC).", "r²SCAN single points in our DFT code, with a search for lower electronic states (94 atoms): 159 s on 16 vCPUs (Intel Xeon).", "the phases, bands and saddle relaxed again in PBEsol, in our DFT code, with steps from PET-MAD (94 atoms): 4,030 s on 8 vCPUs (AMD EPYC).", "tighter PBEsol relaxations of the phases in our DFT code (94 atoms): 124 s on 8 vCPUs (Intel Xeon).", "PBEsol single points in our DFT code, with a search for lower electronic states (94 atoms): 82 s on 16 vCPUs (AMD EPYC).", "the phases, bands and saddle relaxed again in LDA, in our DFT code, with steps from PET-MAD (94 atoms): 2,976 s on 8 vCPUs (AMD EPYC).", "tighter LDA relaxations of the phases in our DFT code (94 atoms): 176 s on 8 vCPUs (Intel Xeon).", "LDA single points in our DFT code, with a search for lower electronic states (94 atoms): 211 s on 16 vCPUs (Intel Xeon).", "HSE06 single points in our DFT code, with a search for lower electronic states (94 atoms): 47 s on one H100.", "r²SCAN+rVV10 single points in our DFT code, with a search for lower electronic states and Berry phases (94 atoms): 2,012 s on 16 vCPUs (Intel Xeon).", "PBEsol single points in our DFT code, with a search for lower electronic states and Berry phases (94 atoms): 419 s on 16 vCPUs (Intel Xeon).", "LDA single points in our DFT code, with a search for lower electronic states and Berry phases (94 atoms): 198 s on 16 vCPUs (AMD EPYC).", "r²SCAN+rVV10 single points in our DFT code, with a search for lower electronic states, 2 runs (94 atoms): 62 to 87 s each on 16 vCPUs (AMD EPYC)."]}